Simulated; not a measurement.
{"formula": "NbNi4P16", "space_group": "C2/c", "property": "electric field gradients and quadrupole couplings", "method": {"name": "r²SCAN", "program": "our DFT code", "known_error": "In our tests on 74 crystals, 83 quadrupole couplings of various elements lay typically 10% from the measured ones, and within 25% four times in five, though small ones can be far off."}, "notes": ["The gradients are for atoms at rest. Vzz is the tensor's principal value of largest size. A coupling is the size of eQVzz/h, for the isotope's tabulated quadrupole moment Q (Stone, IAEA, INDC(NDS)-0833, 2021). A site's number counts its element's sites in the structure's order."], "caution": "Some of these results are doubtful; see the notes after them.", "values": {"sites": {"Nb": {"Vzz_1e21_V_per_m2": -2.31, "asymmetry": 0.71, "Vzz_axis": "at 65° to its shortest bond (to P)", "isotope": "93Nb", "quadrupole_coupling_size_MHz": 17.9, "highest_NQR_line_MHz": 2.86}, "Ni1": {"Vzz_1e21_V_per_m2": 0.79, "asymmetry": 0.53, "isotope": "61Ni", "quadrupole_coupling_size_MHz": 3.1, "highest_NQR_line_MHz": 1.62}, "Ni2": {"Vzz_1e21_V_per_m2": 2.33, "asymmetry": 0.81, "isotope": "61Ni", "quadrupole_coupling_size_MHz": 9.15, "highest_NQR_line_MHz": 5.05}, "P1": {"Vzz_1e21_V_per_m2": -6.4, "asymmetry": 0.66}, "P2": {"Vzz_1e21_V_per_m2": -5.07, "asymmetry": 0.99}, "P3": {"Vzz_1e21_V_per_m2": -5.21, "asymmetry": 0.68}, "P4": {"Vzz_1e21_V_per_m2": -5.99, "asymmetry": 0.14}, "P5": {"Vzz_1e21_V_per_m2": -5.3, "asymmetry": 0.92}, "P6": {"Vzz_1e21_V_per_m2": -5.33, "asymmetry": 0.77}, "P7": {"Vzz_1e21_V_per_m2": 2.01, "asymmetry": 0.9}, "P8": {"Vzz_1e21_V_per_m2": 5.44, "asymmetry": 0.82}}}, "structure": {"cell": {"a": 19.727, "b": 5.71, "c": 11.197, "beta": 100.72}, "sites": [["Nb", "4e", 0, 0.1056, 0.25], ["Ni", "8f", 0.1073, 0.4048, 0.5739], ["Ni", "8f", 0.2494, 0.0555, 0.1291], ["P", "8f", 0.0034, 0.2441, 0.6043], ["P", "8f", 0.0638, 0.2219, 0.0797], ["P", "8f", 0.0633, 0.4512, 0.3693], ["P", "8f", 0.1234, 0.0021, 0.8397], ["P", "8f", 0.1423, 0.0369, 0.5421], ["P", "8f", 0.142, 0.3691, 0.7814], ["P", "8f", 0.2126, 0.4362, 0.0535], ["P", "8f", 0.2225, 0.1629, 0.3132]], "relaxed_in": "r²SCAN", "starting_structure": "a calculated one from the Materials Project"}, "ground_state": {"method": "r²SCAN", "program": "our DFT code", "energy_above_hull_meV_per_atom": 2, "magnetic_order": "none"}, "notes_on_the_results": {"notes": ["By Löwdin's projections, Nb's d orbitals hold 4.50 electrons, and dxy + dx²−y² − (dxz + dyz)/2 − dz² is −0.23, with z along the axis of Vzz. These counts move charge from anions to cations, so they compare only between sites with like neighbours, and to about 0.03 electron. A positive imbalance makes Vzz more positive, but uneven p orbitals, which aren't counted, often outweigh it.", "The gradient at Ni1 and Ni2 is less sure than the known error says. In our repeats of gradients over 0.3 × 10²¹ V/m² that passed our other checks, our DFT code's and VASP's sizes differed by over a quarter at 17 of 48 sites of Ni and 12 of 44 of Ir, against 4% of all others.", "At Ni1, Ni2, P1, P2, P3, P4, P5, P6, P7 and P8, a coarser mesh of k-points may change the gradient by up to a quarter, or by 0.04 × 10²¹ V/m² where it is small.", "Where the asymmetry is near 1, Vzz's sign and axis say little."]}, "run_times": {"this_property": ["Our DFT code, r²SCAN single point with electric field gradients, 2 runs (42 atoms): 39 s (96 k-points) and 55 s (200 k-points) on 16 vCPUs (AMD EPYC).", "Our DFT code, r²SCAN single point (42 atoms, 160 k-points): 67 s on 16 vCPUs (AMD EPYC).", "Together these used 43 vCPU-minutes."]}}